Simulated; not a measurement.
{"formula": "BaSi7N10", "space_group": "Pc", "property": "core-level binding energy in X-ray photoemission", "of": {"line": "N 1s"}, "method": {"name": "HSE06 without the valence electrons' spin–orbit coupling, with a core electron taken out of one atom in a supercell of 72 atoms, and the valence electrons relaxed (ΔSCF)", "program": "dft", "known_error": "In our tests without moments, this calculation in HSE06 missed 25 measured lines of B to Ti by 0.45 eV on average, mostly on the low side."}, "notes": ["The hole leaves the supercell charged. The DFT code adds 0.53 eV for its periodic images, with the electrons' permittivity of 4.0 to 4.1 that it gives in r²SCAN.", "Counted from the valence band's top, an energy tells as much of that top as of the atom's charge, and a spectrum that is counted from the Fermi level would lie higher.", "The sites of N are numbered as the structure lists them, and a value without a site is the mean over its atoms.", "The energies are the calculation's own, with no measured line to set their scale. In the supercell, the DFT code's search for a lower state of the electrons was off. Satellites, vibrations and surfaces are left out.", "The remaining notes are on the crystal's structure and ground state.", "The gap in r²SCAN is typically 20 to 30% too narrow, by our tests."], "values": {"binding_energy_from_the_valence_band_top_eV": 394.9, "binding_energy_from_the_valence_band_top_by_site_eV": {"N1": 395.36, "N2": 393.93, "N3": 395.36, "N4": 394.88, "N5": 395.26, "N6": 395.12, "N7": 394.92, "N8": 395.17, "N9": 393.86, "N10": 395.17}, "counted_from": "the valence band's top"}, "structure": {"cell": {"a": 6.873, "b": 6.718, "c": 9.626, "beta": 106.22}, "sites": [["Ba", "2a", 0.0003, 0.0947, 0.0009], ["Si", "2a", 0.1103, 0.3759, 0.3648], ["Si", "2a", 0.2932, 0.3655, 0.6798], ["Si", "2a", 0.4202, 0.0269, 0.3442], ["Si", "2a", 0.476, 0.3713, 0.9851], ["Si", "2a", 0.603, 0.0276, 0.6563], ["Si", "2a", 0.6635, 0.3814, 0.2888], ["Si", "2a", 0.8508, 0.3939, 0.5996], ["N", "2a", 0.0718, 0.3885, 0.5407], ["N", "2a", 0.2154, 0.159, 0.3417], ["N", "2a", 0.2559, 0.4156, 0.8487], ["N", "2a", 0.3913, 0.1324, 0.6963], ["N", "2a", 0.4616, 0.4629, 0.1487], ["N", "2a", 0.5137, 0.1171, 0.0003], ["N", "2a", 0.6379, 0.1307, 0.307], ["N", "2a", 0.6744, 0.4996, 0.9486], ["N", "2a", 0.8009, 0.1678, 0.6546], ["N", "2a", 0.881, 0.4223, 0.2352]], "relaxed_in": "r²SCAN", "starting_structure": "a calculated one from the Materials Project"}, "ground_state": {"method": "r²SCAN", "program": "dft", "energy_above_hull_meV_per_atom": 0, "magnetic_order": "none"}, "notes_on_the_results": {"notes": ["The same calculation in plain r²SCAN gives a mean of 395.97 eV. Part of that difference is the core's own, and alike in all of the element's crystals."]}, "run_times": {"this_property": ["HSE06 single point (36 atoms, 18 k-points): 44 s on 16 vCPUs (AMD EPYC).", "r²SCAN DFPT permittivity and Born charges with their ground state (36 atoms, 24 k-points, further k-points of its own for the field's response): 26 s on 16 vCPUs (AMD EPYC).", "pydefect, image-charge correction: 2 s on 4 vCPUs (Intel Xeon).", "HSE06 ΔSCF core-level binding energy from a ground state and a spin-polarised core-hole run, 10 runs (72 atoms, 9 k-points): 13 to 44 min each on 32 vCPUs (Intel Xeon), summing to 3.3 h.", "r²SCAN single point (36 atoms, 18 k-points): 20 s on 4 vCPUs (AMD EPYC).", "r²SCAN ΔSCF core-level binding energy from a ground state and a spin-polarised core-hole run, 10 runs (72 atoms, 9 k-points): 55 s to 2.4 min each on 16 vCPUs, summing to 18 min.", "Together these used 110 vCPU-hours."]}}